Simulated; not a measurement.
{"fragment": "SiCl4", "formula": "SiCl4", "covered_by": "P*, 16 in the cell, or 10.2 a nm²", "face": "IrSi(011)", "about": "Part of a network of reactions for the thermal atomic layer deposition of IrSi on itself. The slab was cut from the crystal at rev-vdW-DF2's lattice (a = 5.556, b = 3.295, c = 6.265 Å), and is 7.4 Å thick, with its lowest 50% of atoms held and Si outermost. In rev-vdW-DF2 it had the lowest surface energy, by only 1 to 3%, of 38 endings of 9 low-index faces that aren't polar, each in its smallest cell, at chemical potentials midway between those of the film's equilibria with its two neighbouring solids. In rev-vdW-DF2's tests of this slab with Cl, CO and an adatom, a finer k-mesh than the energies' moved an energy of adsorption by up to 0.03 eV (1.6%), and more held layers by 0.07 eV (4.1%), where the percentages are of those energies' mean size.", "method": "Plane-wave PAW DFT in our DFT code. rev-vdW-DF2 made the structures and vibrations, from starts that learned potentials proposed, and r²SCAN+rVV10, optB88-vdW and RPBE are single points on those structures. optB88-vdW is close kin to rev-vdW-DF2, so their agreement shows little. RPBE has no dispersion, so it binds large fragments too weakly, to the slab and to each other. A star marks what is adsorbed. Energies are electronic, with no zero-point energy unless they say so. PET-MAD ran with D3 dispersion. The slab is Ir48Si48, with its lowest 48 atoms held, in a cell of 1.57 nm² by 27.5 Å, with a dipole correction. Its k-mesh is 2×2 shifted for structures and 2×2 shifted for energies, which are extrapolated from a Gaussian smearing of 0.2 eV. Each energy had a search for lower electronic states. rev-vdW-DF2's also tested for a magnet, and the other methods have spin only where it found one. In a bond or a structure the slab's atoms are marked (s) and the layer's (l), and z is from the slab's highest atom under the layer alone. Atoms count as bonded within 1.22 times the sum of their covalent radii plus 0.1 Å, and hollows of different stacking aren't told apart. Wavenumbers are with the slab held still, so by the reduced mass the stretch of a bond to one of its atoms is too low, by up to about half where that atom is much the lighter. The layer is held still too, so the stretch of a heavy atom's bond to one of its light atoms can be several times too low. The layer serves as the surface. Its atoms stay near their places in the lowest arrangement found in which all touch the slab, and none of the slab's moves by over about 1.8 Å. Each energy is taken against that layer alone. Whatever the equation names is added to the whole layer. Whether such a layer would form, or last at a process's temperature, isn't tested here.", "the_layer_alone_in_rev-vdW-DF2": {"copies_by_their_bonds": {"P to 2 Ir": 8, "P to 1 Si": 8}, "contacts_of_bonding_length_between_copies": {"P–P": 16}}, "known_errors": ["Against 9 binding energies of H, O and small molecules on Ru, Rh and Ir, derived from measurements, the mean absolute error was 0.33 eV (29% of the mean size) in rev-vdW-DF2, 0.49 (43%) in r²SCAN+rVV10, 0.33 (29%) in optB88-vdW and 0.29 (25%) in RPBE. In rev-vdW-DF2, all of them were too strong. RPBE's error is mostly that of NH₃ and two alkanes, which it binds too weakly or not at all. In rev-vdW-DF2, 7 differences between them of over 0.2 eV (0.61 on average) were 25% off, and 100% had the right sign. So rev-vdW-DF2 missed our pass mark (0.2 eV and 25%, with differences under 50% off and 85% right in sign). Trends between faces are barely tested. No measured case had a halogen, a precursor or a large ligand, or was on Mo or a compound.", "That check is of clean faces. Among spectators only two values were checked, water's binding among O on Ru and CO's barrier to burning among O on Rh (with 0.44 of a layer, against the measured 0.5), and the mean absolute error was 0.18 eV (20% of the mean size) in rev-vdW-DF2, 0.33 (37%) in r²SCAN+rVV10, 0.18 (21%) in optB88-vdW and 0.27 (30%) in RPBE. These are too few for a pass.", "A lower arrangement may exist. A fragment that is no step's reactant has seldom had such a start.", "Of 161 random states and tops on covered faces, a search twice as long from another seed found one lower by over 0.1 eV for 29 (18%), by 1.12 eV at most, and only a higher one for 25. It found one for 1 of the 2 that had none.", "In 14 random cases with no spin in the narrower cells, VASP's r²SCAN+rVV10 gave the saddles' heights over their two ends within 0.008 eV of this program's on average (1.0% of their mean size), and 0.04 eV at worst."], "search": "The learned potential PET-MAD relaxed 112 starts, and then 96 changes to the lowest. The starts brought the free molecule down onto the layer, so a lower form may lie behind a barrier. Another learned potential relaxed the lowest again, with more starts. DFT relaxed 5 of the proposed structures.", "reaction": "SiCl4(g) → SiCl4*", "its_energy_eV": {"covered": {"rev-vdW-DF2": -0.35, "r²SCAN+rVV10": -0.38, "optB88-vdW": -0.47, "RPBE": 0.26, "range": "0.73 eV, 200% of their mean size (0.12 eV without RPBE)", "signs": "differ, but only by RPBE's"}, "clean": {"rev-vdW-DF2": -0.44, "r²SCAN+rVV10": -0.52, "optB88-vdW": -0.55, "RPBE": 0.28}}, "rise_from_the_clean_face_eV": {"rev-vdW-DF2": 0.09, "r²SCAN+rVV10": 0.14, "optB88-vdW": 0.08, "RPBE": -0.02, "range": "0.16 eV, of values near zero (0.06 eV without RPBE)", "signs": "too near zero to tell"}, "in_rev-vdW-DF2": {"bonded": "no bond to the slab", "bonded_on_the_clean_face": "no bond to the slab", "bonds_to_the_slab_Å": "none, and the nearest contact is 3.60 Å", "own_bonds_Å": {"Cl1–Si2": 2.04, "Si2–Cl3": 2.03, "Si2–Cl4": 2.03, "Si2–Cl5": 2.04}, "bader_charge_e": -0.03, "bader_charges_e": {"Cl1": -0.73, "Si2": 2.86, "Cl3": -0.72, "Cl4": -0.71, "Cl5": -0.73}, "work_function_eV": {"the_layer_alone": 4.91, "with_it": 4.82}, "wavenumbers_cm-1": "10 14 27 33 35 42 139 140 203 205 208 393 574 585 591", "structure_Å": "Cl1 0.00 0.00 4.31; Si2 0.07 1.71 5.42; Cl3 1.98 2.06 6.01; Cl4 -1.13 1.49 7.05; Cl5 -0.61 3.29 4.31"}, "run_times": ["a search for a fragment's layers with the learned potential PET-MAD (124 atoms): 3,946 s on 16 vCPUs (AMD EPYC).", "anneals by molecular dynamics, and relaxations with a learned potential, and not DFT (112 atoms): 99 s on one shared H100.", "relaxations with a learned potential, and not DFT, 2 runs (112 to 117 atoms): 1 to 20 s each on one shared H100.", "rev-vdW-DF2 relaxation of a slab in our DFT code, 9 runs (112 to 117 atoms): 118 to 429 s each on 16 vCPUs (AMD EPYC, Intel Xeon).", "rev-vdW-DF2 single point on a slab in our DFT code, with a search for lower electronic states, 4 runs (112 to 117 atoms): 51 to 1,640 s each on 16 vCPUs (AMD EPYC, Intel Xeon).", "a search for a fragment's poses with the learned potential PET-MAD (117 atoms): 567 s on 16 vCPUs (Intel Xeon).", "r²SCAN+rVV10 single point on a slab in our DFT code, with a search for lower electronic states, 2 runs (112 to 117 atoms): 167 to 231 s each on 16 vCPUs (AMD EPYC).", "optB88-vdW single point on a slab in our DFT code, with a search for lower electronic states, 2 runs (112 to 117 atoms): 43 to 97 s each on 16 vCPUs (AMD EPYC, Intel Xeon).", "RPBE single point on a slab in our DFT code, with a search for lower electronic states, 2 runs (112 to 117 atoms): 30 to 42 s each on 16 vCPUs (AMD EPYC).", "rev-vdW-DF2 force constants of an adsorbate by finite differences in our DFT code (117 atoms): 1,413 s on 16 vCPUs (Intel Xeon)."]}